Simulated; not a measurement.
{"formula": "C22H38O6", "space_group": "P1", "property": "relaxed structure and formation energy", "method": {"name": "r²SCAN+rVV10", "program": "dft", "known_error": "On molecular and organic crystals with hydrogen in our tests, none with a Hubbard U, it put 14 formation energies 0.1 eV per atom below their measured enthalpies, and made volumes 5% too small, on average. Its competing phases and elements may have used any of our builds. Put on one zero, their energies agreed within 0.13 meV per atom in nine of ten, but about one magnetic run in fifty ended in another state."}, "notes": ["The hull is built from a list of measured and predicted phases of these elements, in the same method. Most of those were relaxed by a learned potential and then loosely by DFT, which in a few left the potential's cell as it was.", "The formation energy leaves out zero-point energy, which matters with so much hydrogen.", "The cohesive energy is relative to free atoms, and not to free molecules.", "An organic compound can lie far above the hull and still keep, since its bonds change only over high barriers.", "The groups are judged by their atoms' distances, and leave out bonds to metals.", "A label such as C1 counts that element's sites, in the structure's order.", "The formation energy is relative to graphite, H₂ molecules and O₂ molecules.", "Our list of phases has no other structure of this formula, so none was compared.", "In a crystal of molecules, the gap in r²SCAN+rVV10 was typically 35 to 45% narrower than by G₀W₀ in our tests."], "values": {"formation_energy_eV_per_atom": -0.262, "energy_above_hull_meV_per_atom": 156, "cohesive_energy_eV_per_atom": 4.44, "band_gap_eV": 4.05, "gap_is_direct": false, "least_direct_gap_eV": 4.26, "density_g_per_cm3": 1.3, "volume_Å3_per_atom": 7.71, "magnetic_order": "none", "covalent_groups_of_non_metals_per_formula_unit": {"C22H38O6": 1}, "dimensions_of_bonding": 0, "is_polar": true, "nearest_neighbours_Å": {"H–O": 0.98, "C–H": 1.08, "C–O": 1.41}, "neighbours": {"C1, C4, C17 and C20": "2 H at 1.09 to 1.10 Å (108 to 110° apart), 1 O at 1.43 to 1.44 Å and 1 C at 1.51 to 1.52 Å (O–C–C 109 to 111°)", "C2, C5, C8, C9, C10, C11, C12, C13, C16 and C19": "2 H at 1.09 to 1.10 Å (106° apart) and 2 C at 1.51 to 1.52 Å (C–C–C 112 to 114°)", "C3, C7, C14 and C18": "1 H at 1.08 to 1.09 Å and 2 C (1 at 1.33 and 1 at 1.50 Å) (C–C–C 121 to 122°)", "C6 and C15": "1 H at 1.10 Å, 1 O at 1.42 to 1.44 Å and 2 C at 1.50 to 1.52 Å", "C21 and C22": "1 H at 1.10 Å, 2 O at 1.41 to 1.43 Å and 1 C at 1.50 Å", "H1, H2, H3, H4, H5, H6, H7, H8, H9, H10, H11, H12, H13, H14, H15, H16, H17, H18, H19, H20, H22, H23, H24, H26, H27, H28, H29, H30, H31, H32, H33, H34, H35, H36, H37 and H38": "1 C at 1.08 to 1.10 Å", "H21": "1 O at 0.98 Å, facing 1 O at 1.75 Å (O–H···O 179°)", "H25": "1 O at 0.98 Å, facing 1 O at 1.77 Å (O–H···O 173°)", "O1, O4, O5 and O6": "2 C at 1.41 to 1.44 Å (112 to 113° apart)", "O2 and O3": "1 H at 0.98 Å and 1 C at 1.42 to 1.44 Å"}, "lowest_mixture_of_other_formulas": [{"formula": "CH4", "space_group": "I-43m", "share_of_atoms": 0.492, "formation_energy_eV_per_atom": -0.258, "structure_is_from": "the Materials Project"}, {"formula": "H2O", "space_group": "R-3", "share_of_atoms": 0.273, "formation_energy_eV_per_atom": -1.067, "structure_is_from": "the Materials Project"}, {"formula": "C", "share_of_atoms": 0.235}], "energy_above_that_mixture_meV_per_atom": 156}, "structure": {"cell": {"a": 4.582, "b": 5.483, "c": 20.772, "alpha": 88.06, "beta": 84.67, "gamma": 78.47}, "sites": [["C", "1a", 0, 0, 0], ["C", "1a", 0.0306, 0.8173, 0.5818], ["C", "1a", 0.0433, 0.5685, 0.0726], ["C", "1a", 0.132, 0.9431, 0.6368], ["C", "1a", 0.1544, 0.4629, 0.5029], ["C", "1a", 0.1702, 0.7643, 0.9674], ["C", "1a", 0.2094, 0.5554, 0.0163], ["C", "1a", 0.2725, 0.6091, 0.5522], ["C", "1a", 0.2742, 0.1218, 0.4189], ["C", "1a", 0.3928, 0.2613, 0.4697], ["C", "1a", 0.3927, 0.7819, 0.3345], ["C", "1a", 0.5122, 0.9218, 0.3851], ["C", "1a", 0.5104, 0.4348, 0.2519], ["C", "1a", 0.5548, 0.5023, 0.7832], ["C", "1a", 0.5964, 0.2997, 0.8338], ["C", "1a", 0.6306, 0.5808, 0.301], ["C", "1a", 0.6424, 0.1012, 0.1676], ["C", "1a", 0.7256, 0.484, 0.7275], ["C", "1a", 0.7515, 0.2283, 0.2213], ["C", "1a", 0.7766, 0.0642, 0.8037], ["C", "1a", 0.7984, 0.787, 0.09], ["C", "1a", 0.9733, 0.2652, 0.7124], ["H", "1a", 0.0525, 0.7144, 0.9277], ["H", "1a", 0.052, 0.5923, 0.466], ["H", "1a", 0.0754, 0.4183, 0.1082], ["H", "1a", 0.0918, 0.0368, 0.4414], ["H", "1a", 0.1841, 0.3259, 0.6971], ["H", "1a", 0.1421, 0.0615, 0.0331], ["H", "1a", 0.1945, 0.808, 0.6758], ["H", "1a", 0.1742, 0.2557, 0.3827], ["H", "1a", 0.2106, 0.6974, 0.3575], ["H", "1a", 0.3289, 0.0239, 0.621], ["H", "1a", 0.2922, 0.9145, 0.2981], ["H", "1a", 0.3657, 0.4816, 0.5904], ["H", "1a", 0.3264, 0.3545, 0.2755], ["H", "1a", 0.3817, 0.3926, 0.0038], ["H", "1a", 0.3773, 0.2627, 0.8528], ["H", "1a", 0.3827, 0.6674, 0.7935], ["H", "1a", 0.4591, 0.6877, 0.5292], ["H", "1a", 0.4133, 0.5627, 0.2141], ["H", "1a", 0.4911, 0.1286, 0.5063], ["H", "1a", 0.4515, 0.0159, 0.1852], ["H", "1a", 0.5528, 0.8595, 0.9734], ["H", "1a", 0.5764, 0.345, 0.4471], ["H", "1a", 0.6123, 0.7882, 0.4213], ["H", "1a", 0.5697, 0.2361, 0.1292], ["H", "1a", 0.6459, 0.5314, 0.9008], ["H", "1a", 0.5854, 0.7287, 0.1045], ["H", "1a", 0.6361, 0.9875, 0.7733], ["H", "1a", 0.6947, 1.0066, 0.3625], ["H", "1a", 0.6954, 0.6309, 0.691], ["H", "1a", 0.7341, 0.4513, 0.3377], ["H", "1a", 0.8103, 0.6649, 0.2767], ["H", "1a", 0.8308, 0.0899, 0.2583], ["H", "1a", 0.8534, 0.9261, 0.8406], ["H", "1a", 0.8338, 0.7413, 0.5993], ["H", "1a", 0.9448, 0.3062, 0.2022], ["H", "1a", 0.9283, 0.1468, 0.9649], ["H", "1a", 0.958, 0.9567, 0.5445], ["H", "1a", 0.9741, 0.3791, 0.527], ["O", "1a", 0.0396, 0.1095, 0.7664], ["O", "1a", 0.4493, 0.8088, 0.9383], ["O", "1a", 0.7509, 0.368, 0.8854], ["O", "1a", 0.734, 0.9511, 0.0362], ["O", "1a", 0.8924, 0.1357, 0.6608], ["O", "1a", 0.882, 0.9117, 0.1412]], "relaxed_in": "r²SCAN+rVV10", "before_relaxation": {"source": "a measured one from the Crystallography Open Database", "space_group": "P1", "cell": {"a": 4.706, "b": 5.572, "c": 20.726, "alpha": 88.63, "beta": 85.79, "gamma": 76.96}, "sites": [["C", "1a", 0, 0, 0], ["C", "1a", 0.0095, 0.8118, 0.5813], ["C", "1a", 0.0538, 0.5856, 0.0745], ["C", "1a", 0.1061, 0.9318, 0.6371], ["C", "1a", 0.1375, 0.4637, 0.501], ["C", "1a", 0.1639, 0.7662, 0.9697], ["C", "1a", 0.2109, 0.5667, 0.0198], ["C", "1a", 0.246, 0.5994, 0.5528], ["C", "1a", 0.2655, 0.1242, 0.4174], ["C", "1a", 0.3704, 0.259, 0.4698], ["C", "1a", 0.388, 0.786, 0.3336], ["C", "1a", 0.4959, 0.9215, 0.3857], ["C", "1a", 0.5136, 0.4436, 0.2505], ["C", "1a", 0.5382, 0.4924, 0.7814], ["C", "1a", 0.5765, 0.2966, 0.8313], ["C", "1a", 0.6191, 0.5836, 0.3021], ["C", "1a", 0.6457, 0.1181, 0.1662], ["C", "1a", 0.7041, 0.4667, 0.7265], ["C", "1a", 0.7458, 0.2393, 0.2212], ["C", "1a", 0.7561, 0.0618, 0.8028], ["C", "1a", 0.8058, 0.8004, 0.0898], ["C", "1a", 0.9429, 0.2508, 0.7126], ["H", "1a", 0.0461, 0.72, 0.9357], ["H", "1a", 0.0582, 0.583, 0.467], ["H", "1a", 0.0985, 0.4581, 0.1059], ["H", "1a", 0.103, 0.0528, 0.4361], ["H", "1a", 0.1207, 0.3126, 0.6978], ["H", "1a", 0.1241, 0.0597, 0.0297], ["H", "1a", 0.1637, 0.8087, 0.6718], ["H", "1a", 0.1864, 0.2448, 0.3837], ["H", "1a", 0.2265, 0.7144, 0.3529], ["H", "1a", 0.2773, 0.0002, 0.6229], ["H", "1a", 0.3076, 0.9059, 0.2999], ["H", "1a", 0.3167, 0.4823, 0.5879], ["H", "1a", 0.3504, 0.374, 0.2697], ["H", "1a", 0.3595, 0.4221, 0.0115], ["H", "1a", 0.3809, 0.271, 0.8482], ["H", "1a", 0.392, 0.6392, 0.7888], ["H", "1a", 0.4133, 0.6648, 0.5342], ["H", "1a", 0.4365, 0.5603, 0.2158], ["H", "1a", 0.4477, 0.1389, 0.5038], ["H", "1a", 0.4783, 0.0462, 0.1814], ["H", "1a", 0.5313, 0.8475, 0.9679], ["H", "1a", 0.5337, 0.3295, 0.4512], ["H", "1a", 0.5764, 0.8014, 0.4193], ["H", "1a", 0.581, 0.2412, 0.132], ["H", "1a", 0.6226, 0.4874, 0.9022], ["H", "1a", 0.6285, 0.7378, 0.1046], ["H", "1a", 0.6366, 0.992, 0.7741], ["H", "1a", 0.6574, 0.9929, 0.3664], ["H", "1a", 0.6669, 0.5936, 0.6948], ["H", "1a", 0.7015, 0.4654, 0.336], ["H", "1a", 0.7792, 0.6559, 0.2825], ["H", "1a", 0.8096, 0.1141, 0.2549], ["H", "1a", 0.8134, 0.9413, 0.838], ["H", "1a", 0.8345, 0.7491, 0.5959], ["H", "1a", 0.9167, 0.3058, 0.2055], ["H", "1a", 0.9454, 0.1273, 0.9662], ["H", "1a", 0.9528, 0.9369, 0.5471], ["H", "1a", 0.9753, 0.393, 0.5202], ["O", "1a", 0.0122, 0.0994, 0.7668], ["O", "1a", 0.4341, 0.8028, 0.9399], ["O", "1a", 0.7266, 0.3624, 0.8835], ["O", "1a", 0.7404, 0.9573, 0.0354], ["O", "1a", 0.8718, 0.1232, 0.6609], ["O", "1a", 0.8832, 0.9282, 0.1407]]}}, "measured": ["Measured at 90 K: a = 4.706 Å, b = 5.572 Å, c = 20.726 Å, α = 88.63°, β = 85.79° and γ = 76.96° (Journal of Organic Chemistry, 2008; COD 4023838). The relaxed volume is 3.6% smaller. In the measured cell, the relaxed fractional coordinates put every atom but H within 0.17 Å of its measured place, and every H within 0.31 Å. A measured place of H is often rough, above all where it was found with X-rays, which hardly see H and put it too near the atom that it is bonded to."], "notes_on_the_results": {"notes": ["DFT reaches this structure both by itself and after a learned potential has taken the relaxation's first steps. No distortion of lower symmetry was looked for, except any that an order of spins or orbitals brings, so the crystal may be unstable against one.", "The strongest bonds, judged by their lengths, form separate C₂₂H₃₈O₆ groups, and the shortest contact between those is H–O at 1.75 Å. Between atoms other than H it is O–O at 2.73 Å.", "No moments survive from a start with parallel spins.", "The band gap is indirect, from the zone-boundary point k = (0.5, 0, 0.5) to the zone-boundary point k = (0, 0.5, 0). The least direct gap lies at the zone-boundary point k = (0, 0.5, 0). Here k is in the reciprocal axes of the conventional cell."]}, "run_times": {"relaxation_and_ground_state": ["The learned potential PET-MAD, first guess at the structure, which DFT may not use (66 atoms): 58 s on 4 vCPUs (AMD EPYC).", "r²SCAN+rVV10 single point, 2 runs (66 atoms, 20 k-points, spin-polarised): 18 to 21 s each on 16 vCPUs (AMD EPYC).", "r²SCAN+rVV10 relaxation, 4 runs (66 atoms): from 17 s (24 k-points, 2 steps) to 50 s (20 k-points, 13 steps) on 16 vCPUs (AMD EPYC), summing to 2.4 min.", "r²SCAN+rVV10 single point with band energies, 2 runs (66 atoms, 24 k-points): 22 s (bands at 44 k-points) and 44 s (bands at 94 k-points) on 16 vCPUs (AMD EPYC).", "Together these used 70 vCPU-minutes."]}}